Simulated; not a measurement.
{"formula": "TiWB4", "space_group": "Immm", "property": "relaxed structure and formation energy", "method": {"name": "r²SCAN", "program": "our DFT code", "known_error": "On alloys and other crystals with few anions or none in our tests, it missed measured formation enthalpies by 0.05 eV per atom and volumes by 1.5% on average. Its competing phases and elements may have used any of our builds. Put on one zero, their energies agreed within 0.13 meV per atom in nine of ten, but about one magnetic run in fifty ended in another state."}, "notes": ["A learned potential took the relaxation's first steps, and DFT finished it. No distortion of lower symmetry was looked for, except any that an order of spins or orbitals brings, so the crystal may be unstable against one.", "The values with spin–orbit coupling rest on a further run, with no atom moved. All the others leave it out. In our tests on six compounds, our DFT code and VASP differed by 0.01 eV per atom on average in the coupling's effect on the formation energy.", "The hull is built from a list of measured and predicted phases of these elements, in the same method. Most of those were relaxed by a learned potential and then loosely by DFT, which in a few left the potential's cell as it was.", "In our tests the cohesive energies of 22 transition metals missed by 0.4 eV per atom on average, and a compound carries its elements' errors in proportion.", "The states at the Fermi level are averaged over about 0.1 eV.", "The formation energy is relative to ω-Ti (lower in r²SCAN than its usual form), bcc W and α-rhombohedral B.", "Our list of phases has no other structure of this formula, so none was compared."], "structure": {"cell": {"a": 3.044, "b": 5.264, "c": 6.407}, "sites": [["Ti", "2a", 0, 0, 0], ["W", "2c", 0.5, 0.5, 0], ["B", "8l", 0, 0.3341, 0.2531]], "relaxed_in": "r²SCAN", "before_relaxation": {"source": "a calculated one from the Alexandria database", "space_group": "Immm", "cell": {"a": 3.062, "b": 5.292, "c": 6.416}, "sites": [["Ti", "2a", 0, 0, 0], ["W", "2c", 0.5, 0.5, 0], ["B", "8l", 0, 0.3338, 0.253]]}}, "values": {"formation_energy_eV_per_atom": -0.655, "energy_above_hull_meV_per_atom": 87, "cohesive_energy_eV_per_atom": 6.89, "band_gap_eV": 0.0, "states_at_fermi_level_per_eV_per_atom": 0.3, "unenhanced_sommerfeld_coefficient_mJ_per_K2_per_mol_of_atoms": 0.71, "density_g_per_cm3": 8.89, "volume_Å3_per_atom": 8.55, "magnetic_order": "none", "formation_energy_with_spin_orbit_eV_per_atom": -0.643, "band_gap_with_spin_orbit_eV": 0.0, "states_at_fermi_level_with_spin_orbit_per_eV_per_atom": 0.3, "dimensions_of_bonding": 3, "is_polar": false, "nearest_neighbours_Å": {"B–B": 1.75, "Ti–B": 2.36, "W–B": 2.37}, "neighbours": {"Ti": "12 B (8 at 2.36 and 4 at 2.39 Å), 6 W (4 at 3.04 and 2 at 3.20 Å) and 2 Ti at 3.04 Å", "W": "12 B (4 at 2.37 and 8 at 2.39 Å), 6 Ti (4 at 3.04 and 2 at 3.20 Å) and 2 W at 3.04 Å", "B": "3 B (1 at 1.75 and 2 at 1.76 Å), 3 Ti (2 at 2.36 and 1 at 2.39 Å) and 3 W (1 at 2.37 and 2 at 2.39 Å)"}, "lowest_mixture_of_other_formulas": [{"formula": "TiB2", "space_group": "P6/mmm", "share_of_atoms": 0.5, "formation_energy_eV_per_atom": -1.115, "structure_is_from": "the Materials Project"}, {"formula": "WB2", "space_group": "P6_3/mmc", "share_of_atoms": 0.5, "formation_energy_eV_per_atom": -0.367, "structure_is_from": "our own calculations"}], "energy_above_that_mixture_meV_per_atom": 87}, "notes_on_the_results": {"notes": ["No lower state came from starting with parallel or opposed spins."]}, "run_times": {"relaxation_and_ground_state": ["The learned potential PET-MAD, first guess at the structure, which DFT may not use (6 atoms): 15 s on 4 vCPUs (AMD EPYC).", "Our DFT code, r²SCAN single point, 8 runs: from 5 s (6 atoms, 720 k-points, light settings) to 18 s (12 atoms, 360 k-points, spin-polarised, light settings) on 4 vCPUs (AMD EPYC), summing to 73 s.", "Our DFT code, r²SCAN single point, 3 runs (12 atoms, spin-polarised, light settings): from 7 s (360 k-points) to 9 s (384 k-points) on 16 vCPUs (AMD EPYC), summing to 24 s.", "Our DFT code, r²SCAN relaxation (6 atoms, 720 k-points, 7 steps): 15 s on 4 vCPUs (AMD EPYC).", "Our DFT code, r²SCAN relaxation (6 atoms, 1,728 k-points, 6 steps): 11 s on 16 vCPUs (AMD EPYC).", "Our DFT code, r²SCAN single point with band energies (6 atoms, 864 k-points, bands at 645 k-points): 7 s on 16 vCPUs (AMD EPYC).", "Our DFT code, r²SCAN single point with density of states (6 atoms, 360 k-points, 2,880-point k-mesh for the density of states): 12 s on 4 vCPUs (AMD EPYC).", "Our DFT code, r²SCAN+SOC single point with density of states (6 atoms, 360 k-points, 2,880-point k-mesh for the density of states): 13 s on 16 vCPUs (AMD EPYC).", "Together these used 22 vCPU-minutes."]}}